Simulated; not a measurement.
{"formula": "Ti5VIr2", "space_group": "P-4m2", "property": "Bader charges", "method": {"name": "r²SCAN, with Bader's analysis of the density", "program": "our DFT code", "known_error": "In our tests on over 100 crystals, our DFT code's and VASP's mean charges of an element differed by 0.01 e in the median, and by about 0.3 e at most, in perchlorates, where our DFT code's match a calculation with all the electrons."}, "notes": ["Sites are numbered by element in the order of the structure's list, and are given only where an element's atoms differ by 0.05 e or more.", "A Bader charge is not an oxidation state: in a salt it's usually smaller, and in an alloy it also counts how the atoms share the space.", "Our own script averages the atoms' charges, and gives any maximum of the density on a bond between two like atoms of a non-metal or metalloid to those atoms.", "Electrons between the atoms, as in an electride, count as an atom's unless the density has a maximum there.", "The values leave out spin–orbit coupling.", "The remaining notes are on the crystal's structure and ground state.", "r²SCAN can give a metal moments that are too large, or that the real one lacks, and can choose the wrong order."], "structure": {"cell": {"a": 4.99, "c": 4.905}, "sites": [["Ti", "1a", 0, 0, 0], ["Ti", "4k", 0.2493, 0.5, 0.2506], ["V", "1d", 0, 0, 0.5], ["Ir", "2g", 0, 0.5, 0.7475]], "relaxed_in": "r²SCAN", "starting_structure": "a calculated one from the Open Quantum Materials Database"}, "values": {"mean_charges_e": {"Ti": 1.04, "V": 0.47, "Ir": -2.84}, "charges_of_unlike_sites_e": {"Ti1": 1.11, "Ti2": 1.02}, "mean_basin_volumes_Å3": {"Ti": 11.1, "V": 12.9, "Ir": 27.0}}, "ground_state": {"method": "r²SCAN", "program": "our DFT code", "energy_above_hull_meV_per_atom": 38, "magnetic_order": "antiferromagnetic"}, "run_times": {"this_property": ["Our DFT code, r²SCAN single point with Bader charges (16 atoms, 384 k-points, spin-polarised): 2.6 min on 16 vCPUs (AMD EPYC)."]}}